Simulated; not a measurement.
{"formula": "Pb2P2S6", "space_group": "P2_1/c", "property": "band gap under pressure", "method": {"name": "r²SCAN, from cells of slightly less and more volume with the shape and atoms relaxed, at 0 K", "program": "dft", "known_error": "In our tests of r²SCAN on nine mostly stiff crystals without moments, the gap's dE/d ln V was on average 1.0 eV from the measured one and its dE/dP 7 meV per GPa, though a soft crystal's error per GPa can be many times that."}, "notes": ["The slopes leave out spin–orbit coupling, which can change them.", "The remaining notes are on the crystal's structure and ground state.", "The gap in r²SCAN is typically 20 to 30% too narrow, by our tests.", "With spin–orbit coupling a gap in r²SCAN is usually too narrow, so it needn't be nearer the real one than the gap without."], "caution": "Some of these results are doubtful; see the notes after them.", "structure": {"cell": {"a": 6.721, "b": 7.549, "c": 11.405, "beta": 124.42}, "sites": [["Pb", "4e", 0.2159, 0.1212, 0.2509], ["P", "4e", 0.1287, 0.6084, 0.0657], ["S", "4e", 0.0888, 0.1997, 0.9402], ["S", "4e", 0.278, 0.6905, 0.9625], ["S", "4e", 0.3665, 0.5034, 0.2598]], "relaxed_in": "r²SCAN", "starting_structure": "a calculated one from the Materials Project"}, "values": {"gap_slope_with_pressure_meV_per_GPa": -41.2, "gap_slope_with_log_volume_eV": 1.37, "least_direct_gap_slope_with_log_volume_eV": null, "hydrostatic_bulk_modulus_GPa": 33.3}, "ground_state": {"method": "r²SCAN", "program": "dft", "energy_above_hull_meV_per_atom": 0, "band_gap_eV": 2.57, "band_gap_with_spin_orbit_eV": 2.24, "magnetic_order": "none"}, "notes_on_the_results": {"notes": ["With 2% less and more volume (steps of 0.02 in ln V), and the shape and atoms relaxed, the pressure changes by +0.71 and −0.62 GPa, which is a bulk modulus of 33.3 GPa. Each 1% of volume changes a by 0.41%, b by 0.40% and c by 0.26%, and the angles too.", "The r²SCAN gap changes by −25 meV when squeezed and by +30 meV when stretched, so dE/d ln V is 1.37 eV and dE/dP is −41.2 meV per GPa.", "The least direct gap changes by −36 meV when squeezed and by +20 meV when stretched. Those make no single slope. The squeezed side alone gives a dE/d ln V of 1.79 eV and the stretched side 1.01, and neither counts as a result."]}, "run_times": {"this_property": ["r²SCAN relaxation in a fixed cell, 7 runs (20 atoms, 90 k-points): from 6 s (1 step) to 52 s (7 steps) on 16 vCPUs, summing to 3.4 min.", "r²SCAN single point with band energies, 3 runs (20 atoms, 24 k-points): from 16 s (bands at 41 k-points) to 21 s (bands at 46 k-points) on 16 vCPUs (Intel Xeon), summing to 53 s.", "Together these used 68 vCPU-minutes."]}}